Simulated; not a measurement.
{"formula": "MnPd5Au2", "space_group": "I4/mmm", "property": "electric field gradients and quadrupole couplings", "method": {"name": "r²SCAN", "program": "our DFT code", "known_error": "These runs use our DFT code's usual PAW data, as the ground state did."}, "notes": ["The gradients are for atoms at rest. Vzz is the tensor's principal value of largest size. A coupling is the size of eQVzz/h, for the isotope's tabulated quadrupole moment Q (Stone, IAEA, INDC(NDS)-0833, 2021). A site's number counts its element's sites in the structure's order.", "Spin–orbit coupling is left out, which can move the gradients at and beside Au. In our tests it moved some heavy elements' by next to nothing, and Bi's in Bi₂Se₃ by over half.", "The remaining notes are on the crystal's structure and ground state.", "r²SCAN can give a metal moments that are too large, or that the real one lacks, and can choose the wrong order."], "caution": "Some of these results are doubtful; see the notes after them.", "structure": {"cell": {"a": 5.639, "c": 7.819}, "sites": [["Mn", "2a", 0, 0, 0], ["Pd", "2b", 0, 0, 0.5], ["Pd", "8f", 0.25, 0.25, 0.25], ["Au", "4c", 0, 0.5, 0]], "relaxed_in": "r²SCAN", "starting_structure": "a calculated one from the Alexandria database"}, "values": {"sites": {"Mn": {"Vzz_1e21_V_per_m2": -0.28, "asymmetry": 0.57, "isotope": "55Mn", "quadrupole_coupling_size_MHz": 2.25, "highest_NQR_line_MHz": 0.639}, "Pd1": {"Vzz_1e21_V_per_m2": null}, "Pd2": {"Vzz_1e21_V_per_m2": 4.54, "asymmetry": 0.17, "isotope": "105Pd", "quadrupole_coupling_size_MHz": 72.5, "highest_NQR_line_MHz": 21.6}, "Au": {"Vzz_1e21_V_per_m2": 9.43, "asymmetry": 0.36, "Vzz_axis": "at right angles to c (towards a neighbouring Mn)", "isotope": "197Au", "quadrupole_coupling_size_MHz": 125, "highest_NQR_line_MHz": 63.7}}}, "ground_state": {"method": "r²SCAN", "program": "our DFT code", "energy_above_hull_meV_per_atom": 7, "magnetic_order": "antiferromagnetic"}, "notes_on_the_results": {"notes": ["In 10²¹ V/m², Vzz comes out as −0.22 (asymmetry 0.58) at Pd1. That isn't given as a value, since it changes much with the k-points.", "By Löwdin's projections in our DFT code, Au's d orbitals hold 9.71 electrons, and dxy + dx²−y² − (dxz + dyz)/2 − dz² is +0.01, with z along the axis of Vzz. These counts move charge from anions to cations, so they compare only between sites with like neighbours, and to about 0.03 electron. A positive imbalance makes Vzz more positive, but uneven p orbitals, which aren't counted, often outweigh it.", "The gradient at Pd2 is what is left of large parts that cancel. In our repeats of gradients over 0.3 × 10²¹ V/m² that passed our other checks, our DFT code's and VASP's sizes differed by over a quarter at 3 of 36 sites of Pd.", "The gradient at Au is less sure than the known error says. Those of linear gold(I) were 11 to 38% too small, and those of square-planar gold(III) up to 1.9 mm/s off, most of all where the measured one is near zero.", "At Mn and Pd2, a coarser mesh of k-points may change the gradient by up to a quarter, or by 0.04 × 10²¹ V/m² where it is small.", "The gradients are those of the magnetic state, whose order, uneven filling of the orbitals or slight distortion can give a site a gradient or an asymmetry that the structure's symmetry forbids. Where it makes a site's atoms differ, the largest is given. Vzz runs from +4.16 to +4.54 at Pd2. An NQR line leaves out the hyperfine field of that order, which would split it.", "The remaining notes are on the crystal's structure and ground state.", "The crystal lies 7 meV per atom above another structure of this formula, one built by analogy with a form of Mg₂MnPd₅, in space group Pbam."]}, "run_times": {"this_property": ["Our DFT code, r²SCAN single point with electric field gradients (16 atoms, 768 k-points, spin-polarised): 3.2 min on 16 vCPUs (Intel Xeon).", "Our DFT code, r²SCAN single point with electric field gradients on a coarser k-mesh as a check (16 atoms, 392 k-points, spin-polarised): 38 s on 16 vCPUs (Intel Xeon).", "Our DFT code, r²SCAN single point (16 atoms, 500 k-points, spin-polarised): 2.6 min on 16 vCPUs (Intel Xeon).", "Together these used 1.7 vCPU-hours."]}}